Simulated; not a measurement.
{"formula": "Na2AuAs", "space_group": "Cmcm", "property": "Bader charges", "method": {"name": "r²SCAN, with Bader's analysis of the density", "program": "our DFT code", "known_error": "In our tests on over 100 crystals, our DFT code's and VASP's mean charges of an element differed by 0.01 e in the median, and by about 0.3 e at most, in perchlorates, where our DFT code's match a calculation with all the electrons."}, "notes": ["A Bader charge is not an oxidation state: in a salt it's usually smaller, and in an alloy it also counts how the atoms share the space.", "Our own script averages the atoms' charges, and gives any maximum of the density on a bond between two like atoms of a non-metal or metalloid to those atoms.", "The values leave out spin–orbit coupling.", "The remaining notes are on the crystal's structure and ground state.", "With spin–orbit coupling a gap in r²SCAN is usually too narrow, so it needn't be nearer the real one than the gap without."], "values": {"mean_charges_e": {"Na": 0.82, "Au": -0.61, "As": -1.04}, "mean_basin_volumes_Å3": {"Na": 10.1, "Au": 31.6, "As": 37.8}}, "structure": {"cell": {"a": 8.792, "b": 7.092, "c": 5.755}, "sites": [["Na", "8g", 0.1792, 0.3464, 0.25], ["Au", "4a", 0, 0, 0], ["As", "4c", 0, 0.71, 0.25]], "relaxed_in": "r²SCAN", "starting_structure": "a calculated one from the Materials Project"}, "ground_state": {"method": "r²SCAN", "program": "our DFT code", "energy_above_hull_meV_per_atom": 0, "magnetic_order": "none"}, "notes_on_the_results": {"notes": ["The remaining notes are on the crystal's structure and ground state.", "At its size, the gap in r²SCAN is typically 20 to 40% too narrow, by our tests, and can be under half the real one."]}, "run_times": {"this_property": ["Our DFT code, r²SCAN single point with Bader charges (8 atoms, 240 k-points): 16 s on 4 vCPUs (AMD EPYC)."]}}